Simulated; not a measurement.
{"formula": "Ta3N5", "space_group": "Cmcm", "property": "a dopant's or impurity's charge states, levels and formation energy", "of": {"defect": "Cu on Ta's site", "site": ["Ta", "8f", 0, 0.1334, 0.56]}, "series": ["Guests on Ta's site in Ta3N5 (Cmcm)", "Cu on Ta's site in different crystals"], "results": {"r²SCAN": {"method": {"name": "r²SCAN supercell at one k-point, searched from several starting structures in PBEsol, corrected for its size, and set against HSE06's band edges, with the energies of the states that are stable or nearly so from a larger supercell of 160 atoms", "program": "VASP 6.6.1 for the supercells and the alignment of the band edges, and our DFT code for the host's permittivities, gap in HSE06 and competing phases, with our own scripts for the search, the relaxations and the size correction", "known_error": "As it's run here, against 45 measured levels of 3d metals on a site (19 in Si or Ge), this method was 0.21 eV off on average, or 17% of the gap (101% at worst), and mostly too high, where guessing mid-gap is 24% off. Any that it didn't find in the gap (8) count as at its edge. That missed our pass mark, since it often mistook the change from one guest to another. As it's run here, 30 levels of 3d metals were 0.19 eV from measured ones on average, or 22% of their mean depth, and mostly too high. Any that it didn't find in the gap (1) count as at its edge. The tests of the method as it's run here weren't blind: the calculation, and our rules for which values count, were refined after results on those cases had been seen, though nothing was fitted to them. With earlier builds and no larger supercell, a blind test passed our mark on 28 levels of Ti to Cu, nearly all in tetrahedral semiconductors, whose depths were 0.18 eV from measured ones on average (21% of the mean depth), though both in gaps of over 3.5 eV were 0.8 eV too high. Formation energies were checked only for 8 interstitial 3d metals in Si, and were 0.43 eV (16%) from measured ones on average, and mostly too low.", "formation_energies": "They are VASP's, all lowered by 0.10 eV, which is our DFT code's difference from it on single points at a charge of +2, each with its own elements. That is because VASP's PAW files here are lighter. At a charge of −4 the shifted energy still lies about 0.15 eV below our DFT code's."}, "values": {"host_band_gap_in_HSE06_eV": 2.27, "stable_charges": [2, 1, -2, -3, -4], "transition_levels": [{"charges": "+2/+1", "above_valence_band_eV": 1.16, "below_conduction_band_eV": 1.11}, {"charges": "+1/-2", "above_valence_band_eV": 1.2, "below_conduction_band_eV": 1.07}, {"charges": "-2/-3", "above_valence_band_eV": 1.27, "below_conduction_band_eV": 1.0}, {"charges": "-3/-4", "above_valence_band_eV": 2.04, "below_conduction_band_eV": 0.23}], "formation_energy_with_fermi_level_at_valence_band_top_eV": {"+2": 3.67, "+1": 4.83, "0": 6.18, "-1": 7.46, "-2": 8.43, "-3": 9.7, "-4": 11.75}, "formation_energy_with_fermi_level_in_mid_gap_eV": 5.95, "growth_for_these_energies": {"chemical_potentials_from_elements_at_0_K_eV": {"Cu": 0.0, "Ta": -1.74}, "in_equilibrium_with": ["elemental Cu", "solid Ta₃N₄ (structure from our own calculations)"]}, "unpaired_electrons": {"+2": 0, "+1": 1, "-2": null, "-3": 1, "-4": 0}}, "bader_charges": {"method": "Bader's partition of r²SCAN's density in our DFT code, on VASP's structures and spins, in units of e. They are usually much smaller than formal charges.", "by_the_cell's_charge": {"+2": {"guest": 1.09, "atom_that_it_replaces": 2.69, "nearest_neighbours": [{"element": "N", "count": 4, "mean_charge": -1.25, "in_the_perfect_crystal": -1.64}]}, "+1": {"guest": 1.02, "atom_that_it_replaces": 2.69, "nearest_neighbours": [{"element": "N", "count": 4, "mean_charge": -1.3, "in_the_perfect_crystal": -1.64}]}, "−2": {"guest": 1.17, "atom_that_it_replaces": 2.69, "nearest_neighbours": [{"element": "N", "count": 6, "mean_charge": -1.51, "in_the_perfect_crystal": -1.63}]}, "−3": {"guest": 1.03, "atom_that_it_replaces": 2.69, "nearest_neighbours": [{"element": "N", "count": 5, "mean_charge": -1.53, "in_the_perfect_crystal": -1.62}]}, "−4": {"atom_that_it_replaces": 2.69, "nearest_neighbours": [{"element": "N", "count": 4, "mean_charge": -1.54, "in_the_perfect_crystal": -1.61}]}}}, "second_code": {"method": "Our DFT code repeated the stable states in r²SCAN as single points on VASP's structures and spins, with its own PAW files and its own energies of the elements. It then searched each for a lower electronic state, with the spin free and the atoms held. The structures, the band edges, any change in a larger supercell and any hydrogen-like estimate are taken from the first calculation, so those aren't checked.", "levels_above_valence_band": {"(+2/+1)": {"VASP_eV": 1.16, "dft_eV": 1.18, "difference_as_percent_of_the_gap": 1.0}, "(+1/−2)": {"VASP_eV": 1.2, "dft_eV": 1.24, "difference_as_percent_of_the_gap": 1.8}, "(−2/−3)": {"VASP_eV": 1.27, "dft_eV": 1.26, "difference_as_percent_of_the_gap": -0.7}, "(−3/−4)": {"VASP_eV": 2.04, "dft_eV": 2.07, "difference_as_percent_of_the_gap": 1.0}}, "formation_energy_from_the_elements_in_mid_gap": {"VASP_eV": 7.79, "dft_eV": 7.69, "difference_as_percent": -1.3}, "search_by_charge": {"+2": "It found no state more than 0.05 eV lower.", "+1": "It found no state more than 0.05 eV lower.", "−2": "It found no state more than 0.05 eV lower.", "−3": "It found no state more than 0.05 eV lower.", "−4": "It found no state more than 0.05 eV lower."}}, "g0w0": {"method": "Our DFT code ran G₀W₀ from r²SCAN, without spin–orbit coupling, on the host's own cell, with a k-mesh of 4×4×2, and on the defect's closed shells, with the supercell's 80 sites and one k-point. A closed shell's quasiparticle gives the level with the atoms held, and our own code corrects that for the cell's size, taking its charge as a point. VASP's energy of the relaxation that follows is added where an electron leaves, and subtracted where one arrives. A level that takes several electrons at once is the mean of its steps. These levels weren't converged in the cell's size or checked against measurements, and a d or f level can depend strongly on the functional from which G₀W₀ starts.", "host's_gap_eV": 2.08, "levels": {"(+2/+1)": {"r²SCAN's_level_as_percent_of_HSE06's_gap": 51, "G₀W₀'s_level_above_its_valence_band_eV": 0.99, "as_percent_of_its_gap": 48, "steps": [{"from_charge": 2, "to_charge": 1, "G₀W₀'s_level_with_the_atoms_held_eV": 1.33, "r²SCAN's_relaxation_energy_eV": 0.35, "change_in_a_larger_supercell_eV": 0.02}]}, "(−3/−4)": {"r²SCAN's_level_as_percent_of_HSE06's_gap": 90, "G₀W₀'s_level_above_its_valence_band_eV": 2.12, "as_percent_of_its_gap": 102, "steps": [{"from_charge": -4, "to_charge": -3, "G₀W₀'s_level_with_the_atoms_held_eV": 1.53, "r²SCAN's_relaxation_energy_eV": 0.53, "change_in_a_larger_supercell_eV": 0.07}]}}}}, "HSE06": {"method": {"name": "HSE06 supercell at one k-point, with the atoms relaxed from where r²SCAN left them after a search in PBEsol, and also from where the other hybrid did, and corrected for its size, with r²SCAN's changes of energy in a larger supercell of 160 atoms", "program": "Our DFT code, after the semilocal runs in VASP 6.6.1, with our own scripts for the search, the relaxations and the size correction", "known_error": "As it's run here, against 45 measured levels of 3d metals on a site (19 in Si or Ge), this method was 0.18 eV off on average, or 16% of the gap (101% at worst), where guessing mid-gap is 24% off. Any that it didn't find in the gap (7) count as at its edge. That missed our pass mark, since it often mistook the change from one guest to another. As it's run here, 30 levels of 3d metals were 0.18 eV from measured ones on average, or 21% of their mean depth. Any that it didn't find in the gap (5) count as at its edge. The tests of the method as it's run here weren't blind: the calculation, and our rules for which values count, were refined after results on those cases had been seen, though nothing was fitted to them."}, "values": {"host_band_gap_eV": 2.27, "stable_charges": [2, 1, -3, -4], "transition_levels": [{"charges": "+2/+1", "above_valence_band_eV": 0.87, "below_conduction_band_eV": 1.4}, {"charges": "+1/-3", "above_valence_band_eV": 1.36, "below_conduction_band_eV": 0.91}, {"charges": "-3/-4", "above_valence_band_eV": 2.24, "below_conduction_band_eV": 0.03}]}}, "DD-RSH-CAM": {"method": {"name": "DD-RSH-CAM supercell at one k-point, with the atoms relaxed from where r²SCAN left them after a search in PBEsol, and also from where the other hybrid did, and corrected for its size, with r²SCAN's changes of energy in a larger supercell of 160 atoms", "program": "Our DFT code, after the semilocal runs in VASP 6.6.1, with our own scripts for the search, the relaxations and the size correction", "known_error": "As it's run here, against 42 measured levels of 3d metals on a site (19 in Si or Ge), this method was 0.23 eV off on average, or 19% of the gap (89% at worst), where guessing mid-gap is 24% off. Any that it didn't find in the gap (7) count as at its edge. That missed our pass mark, since it often mistook the change from one guest to another. It gave no value for 3 more. As it's run here, 27 levels of 3d metals were 0.44 eV from measured ones on average, or 51% of their mean depth. We count that as a miss. Any that it didn't find in the gap (7) count as at its edge. It gave no value for 3 more, which may be the harder ones. The tests of the method as it's run here weren't blind: the calculation, and our rules for which values count, were refined after results on those cases had been seen, though nothing was fitted to them."}, "values": {"host_band_gap_eV": 2.31, "stable_charges": [2, 1, -3], "transition_levels": [{"charges": "+2/+1", "above_valence_band_eV": 0.58, "below_conduction_band_eV": 1.73}, {"charges": "+1/-3", "above_valence_band_eV": 1.39, "below_conduction_band_eV": 0.92}]}}}, "formation_energy_from_the_elements_in_mid_gap": {"about": "The guest comes from its element at 0 K, and any atom that it replaces returns to its own, so no compound limits their chemical potentials. The Fermi level is in the middle of HSE06's gap, and each method has its own lowest charge there. The elements have r²SCAN's structures and magnetic orders in each method, but for weak moments and moves worth under 0.05 eV, and any change that r²SCAN found in a larger supercell is added in each. Unless it's noted otherwise, the r²SCAN and rev-vdW-DF2 values are VASP's, shifted by our DFT code's difference from it on single points in r²SCAN. The HSE06 value comes from the same code and supercells as its levels, with no dispersion forces. The rev-vdW-DF2 value comes from single points in VASP on r²SCAN's structures and spins, at each charge within 0.5 eV of the lowest in r²SCAN. HSE06's and rev-vdW-DF2's formation energies haven't been checked against measurements. The charge in mid-gap is +2 in r²SCAN, +1 in HSE06, +2 in rev-vdW-DF2. HSE06's value rests on elemental Ta, and a hybrid is poorly suited to a metal with partly filled d bands.", "r²SCAN": {"program": "VASP, shifted towards our DFT code", "charge": 2, "energy_eV": 7.69}, "HSE06": {"program": "our DFT code", "charge": 1, "energy_eV": 7.42, "by_charge_with_fermi_level_at_valence_band_top_eV": {"+2": 5.42, "+1": 6.29, "−3": 11.75, "−4": 13.99}}, "rev-vdW-DF2": {"program": "VASP, shifted towards our DFT code", "charge": 2, "energy_eV": 7.5}, "agreement": {"on_the_sign": "they agree", "spread_eV": 0.27, "spread_as_percent_of_the_mean_size": 4}}, "explaining_quantities": {"about": "These are for the first supercell, and the charges that came out stable, except those whose energy is only an estimate. Each functional relaxes from the last one's structure, and stops once it's predicted to gain under 8 meV more (16 in r²SCAN, after its first step), so distances may be a few hundredths of an Å off its own minimum, or still the last one's. One k-point can split bonds that should be equal, by as much as 6% for a soft centre in a narrow gap, and so a splitting of that size doesn't show a real distortion. A guest's move off its site may be false too. Orbitals are Kohn–Sham ones at the supercell's one k-point, which misses the band edges, and count from that functional's own valence-band top with no correction for the cell's charge, so they aren't transition levels. The nearest atoms needn't all be bonded.", "host_band_edges_on_r²SCAN's_structure_with_the_mean_potentials_aligned": {"r²SCAN": {"valence_band_top_eV": 0.0, "conduction_band_bottom_eV": 1.58}, "HSE06": {"valence_band_top_eV": -0.42, "conduction_band_bottom_eV": 1.85}}, "host_static_permittivity_in_r²SCAN_principal_values": [33.6, 38.1, 57.0], "r²SCAN": {"moments_and_shares": "within VASP's atomic spheres", "nearest_atoms_of_the_replaced_atom_Å": {"N": [1.95, 2.03, 2.04, 2.04, 2.23, 2.26]}, "by_charge": {"+2": {"nearest_atoms_Å": {"N": [1.8, 1.91, 1.93, 1.93, 2.46, 2.73]}, "guest_off_its_site_Å": 0.55, "largest_move_of_a_host_atom_Å": 1.55, "the_cell's_moment_μB": 0, "highest_filled_orbital": {"eV": -0.26, "percent_on_the_guest": 2}, "lowest_empty_orbital": {"eV": 0.96, "percent_on_the_guest": 34}}, "+1": {"nearest_atoms_Å": {"N": [1.82, 1.94, 1.97, 2.03, 2.53, 2.76]}, "guest_off_its_site_Å": 0.55, "largest_move_of_a_host_atom_Å": 1.52, "the_cell's_moment_μB": 1, "moment_on_the_guest_μB": 0.41, "highest_filled_orbital": {"eV": 0.58, "percent_on_the_guest": 32}, "lowest_empty_orbital": {"eV": 1.24, "percent_on_the_guest": 6}}, "-2": {"is_settled": false, "no_atom_moved_in_this_functional": true, "nearest_atoms_Å": {"N": [2.02, 2.03, 2.03, 2.12, 2.24, 2.34]}, "guest_off_its_site_Å": 0.05, "largest_move_of_a_host_atom_Å": 0.12, "the_cell's_moment_μB": 2, "moment_on_the_guest_μB": 0.72, "highest_filled_orbital": {"eV": 0.03, "percent_on_the_guest": 22}, "lowest_empty_orbital": {"eV": 0.82, "percent_on_the_guest": 45}}, "-3": {"nearest_atoms_Å": {"N": [1.95, 2.03, 2.12, 2.13, 2.27, 2.69]}, "guest_off_its_site_Å": 0.21, "largest_move_of_a_host_atom_Å": 0.26, "the_cell's_moment_μB": 1, "moment_on_the_guest_μB": 0.49, "highest_filled_orbital": {"eV": 0.53, "percent_on_the_guest": 53}, "lowest_empty_orbital": {"eV": 1.46, "percent_on_the_guest": 53}}, "-4": {"nearest_atoms_Å": {"N": [1.9, 2.1, 2.1, 2.15, 2.6], "Ta": [2.66]}, "guest_off_its_site_Å": 0.22, "largest_move_of_a_host_atom_Å": 0.34, "the_cell's_moment_μB": 0, "highest_filled_orbital": {"eV": 1.16, "percent_on_the_guest": 62}, "lowest_empty_orbital": {"eV": 2.15, "percent_on_the_guest": 0}}}}, "HSE06": {"moments_and_shares": "Hirshfeld's and Voronoi's, in our DFT code", "nearest_atoms_of_the_replaced_atom_Å": {"N": [1.95, 2.03, 2.04, 2.04, 2.23, 2.25]}, "by_charge": {"+2": {"nearest_atoms_Å": {"N": [1.81, 1.9, 1.92, 1.92, 2.47, 2.71]}, "guest_off_its_site_Å": 0.54, "largest_move_of_a_host_atom_Å": 1.56, "the_cell's_moment_μB": 0, "highest_filled_orbital": {"eV": -0.29, "percent_on_the_guest": 1}, "lowest_empty_orbital": {"eV": 1.74, "percent_on_the_guest": 29}}, "+1": {"nearest_atoms_Å": {"N": [1.85, 1.95, 2.0, 2.02, 2.51, 2.76]}, "guest_off_its_site_Å": 0.54, "largest_move_of_a_host_atom_Å": 1.53, "the_cell's_moment_μB": 1, "moment_on_the_guest_μB": 0.56, "highest_filled_orbital": {"eV": 0.3, "percent_on_the_guest": 15}, "lowest_empty_orbital": {"eV": 2.33, "percent_on_the_guest": 2}}, "-3": {"nearest_atoms_Å": {"N": [1.96, 2.04, 2.14, 2.16, 2.26, 2.69]}, "guest_off_its_site_Å": 0.21, "largest_move_of_a_host_atom_Å": 0.26, "the_cell's_moment_μB": 1, "moment_on_the_guest_μB": 0.61, "highest_filled_orbital": {"eV": 0.11, "percent_on_the_guest": 20}, "lowest_empty_orbital": {"eV": 2.73, "percent_on_the_guest": 41}}, "-4": {"nearest_atoms_Å": {"N": [1.93, 2.12, 2.15, 2.2, 2.64], "Ta": [2.66]}, "guest_off_its_site_Å": 0.22, "largest_move_of_a_host_atom_Å": 0.34, "the_cell's_moment_μB": 0, "highest_filled_orbital": {"eV": 1.0, "percent_on_the_guest": 47}, "lowest_empty_orbital": {"eV": 2.88, "percent_on_the_guest": 0}}}}, "DD-RSH-CAM": {"moments_and_shares": "Hirshfeld's and Voronoi's, in our DFT code", "nearest_atoms_of_the_replaced_atom_Å": {"N": [1.95, 2.03, 2.04, 2.04, 2.23, 2.25]}, "by_charge": {"+2": {"nearest_atoms_Å": {"N": [1.92, 1.96, 1.96, 1.96, 2.39, 2.72]}, "guest_off_its_site_Å": 0.55, "largest_move_of_a_host_atom_Å": 1.56, "the_cell's_moment_μB": 0, "moment_on_the_guest_μB": -0.67, "highest_filled_orbital": {"eV": -0.29, "percent_on_the_guest": 1}, "lowest_empty_orbital": {"eV": 1.42, "percent_on_the_guest": 5}}, "+1": {"nearest_atoms_Å": {"N": [1.89, 1.96, 2.01, 2.01, 2.44, 2.78]}, "guest_off_its_site_Å": 0.52, "largest_move_of_a_host_atom_Å": 1.56, "the_cell's_moment_μB": 1, "moment_on_the_guest_μB": 0.75, "highest_filled_orbital": {"eV": 0.04, "percent_on_the_guest": 6}, "lowest_empty_orbital": {"eV": 2.42, "percent_on_the_guest": 1}}, "-3": {"nearest_atoms_Å": {"N": [1.98, 2.08, 2.15, 2.15, 2.26, 2.61]}, "guest_off_its_site_Å": 0.15, "largest_move_of_a_host_atom_Å": 0.24, "the_cell's_moment_μB": 1, "moment_on_the_guest_μB": 0.8, "highest_filled_orbital": {"eV": -0.08, "percent_on_the_guest": 4}, "lowest_empty_orbital": {"eV": 2.9, "percent_on_the_guest": 0}}}}}, "structure": {"host": {"relaxed_in": "r²SCAN", "relaxed_by": "our DFT code", "cell": {"a": 3.872, "b": 10.262, "c": 10.298}, "sites": [["Ta", "4c", 0, 0.1966, 0.25], ["Ta", "8f", 0, 0.1334, 0.56], ["N", "4c", 0, 0.763, 0.25], ["N", "8f", 0, 0.047, 0.1187], ["N", "8f", 0, 0.3079, 0.0741]], "starting_structure": "a measured one from the Crystallography Open Database"}, "defect_in_r²SCAN": {"supercell_vectors_Å": [[0.0, -10.262, 0.0], [0.0, 0.0, 10.298], [-9.681, -5.131, 0.0]], "the_16_nearest_atoms_from_the_guest_by_charge_Å": {"+2": [["N", 0.01, -1.4, -1.13], ["N", 0.01, 0.93, 1.67], ["N", -1.89, 0.29, -0.23], ["N", 1.9, 0.28, -0.22], ["N", 0.0, 1.48, -1.96], ["N", 0.03, -1.34, -2.37], ["Ta", -1.95, 1.43, 1.53], ["Ta", 1.98, 1.43, 1.54], ["Ta", -1.88, 2.02, -1.63], ["Ta", 1.89, 2.02, -1.63], ["Ta", 0.0, -0.34, 3.44], ["N", 1.9, 2.96, 0.19], ["N", -1.91, 2.96, 0.19], ["N", 0.01, -2.22, 2.78], ["Ta", -0.01, 0.44, -3.76], ["Ta", 3.82, -0.36, -0.4]], "+1": [["N", 0.06, -1.39, -1.16], ["N", 0.02, 0.99, 1.67], ["N", -1.92, 0.36, -0.28], ["N", 1.97, 0.37, -0.29], ["N", 0.02, 1.55, -2.01], ["N", 0.02, -1.32, -2.42], ["Ta", -1.93, 1.47, 1.47], ["Ta", 1.99, 1.47, 1.47], ["Ta", -1.87, 2.06, -1.67], ["Ta", 1.91, 2.05, -1.67], ["Ta", 0.02, -0.28, 3.39], ["N", 0.02, -2.16, 2.73], ["N", -1.86, 3.02, 0.15], ["N", 1.89, 3.02, 0.15], ["Ta", 0.01, 0.48, -3.77], ["Ta", 0.02, -3.34, -1.89]], "-2, not settled": [["N", 0.02, -1.92, 0.62], ["N", -1.93, 0.58, 0.17], ["N", 1.94, 0.57, 0.17], ["N", 0.0, -0.92, -1.91], ["N", 0.0, 1.77, -1.38], ["N", 0.01, 1.1, 2.07], ["Ta", 0.01, -2.7, -1.17], ["Ta", -1.9, 1.67, 1.94], ["Ta", 1.93, 1.67, 1.94], ["Ta", -0.01, 0.62, -3.16], ["Ta", -1.93, 2.31, -1.19], ["Ta", 1.93, 2.31, -1.19], ["N", -1.95, 3.24, 0.64], ["N", 0.01, -1.88, 3.34], ["Ta", -3.84, -0.04, 0.02], ["N", 1.96, 3.24, 0.64]], "-3": [["N", 0.01, -1.79, 0.77], ["N", 0.01, -0.85, -1.85], ["N", -1.95, 0.74, 0.36], ["N", 1.97, 0.74, 0.36], ["N", 0.01, 1.9, -1.24], ["N", 0.01, 1.34, 2.33], ["Ta", 0.01, -2.56, -1.03], ["Ta", 0.0, 0.74, -2.99], ["Ta", -1.91, 2.43, -1.0], ["Ta", 1.93, 2.43, -1.01], ["Ta", -1.89, 1.81, 2.12], ["Ta", 1.93, 1.81, 2.11], ["Ta", -3.83, 0.12, 0.2], ["Ta", 0.02, -3.23, 2.08], ["Ta", 3.85, 0.12, 0.2], ["N", -1.94, 1.42, -3.01]], "-4": [["N", -0.01, -1.77, 0.67], ["N", -0.04, -0.67, -1.99], ["N", 1.9, 0.89, 0.15], ["N", -1.95, 0.89, 0.15], ["N", -0.02, 1.46, 2.16], ["Ta", -0.02, -2.39, -1.16], ["N", -0.03, 2.28, -1.55], ["Ta", -0.04, 0.85, -3.12], ["Ta", 1.88, 1.94, 1.93], ["Ta", -1.91, 1.94, 1.93], ["Ta", 1.88, 2.58, -1.19], ["Ta", -1.93, 2.57, -1.19], ["N", -0.03, -1.65, 3.33], ["Ta", -0.02, -3.19, 1.93], ["Ta", 3.79, 0.27, 0.03], ["Ta", -3.84, 0.27, 0.02]]}}}, "notes": {"on all the methods": ["Charges from +2 to −4 were calculated, in a supercell of 80 atoms whose images lie 10.3 Å apart. There, at one mean-value k-point, away from Γ, VASP relaxed 183 defect structures with PBEsol, and then, with r²SCAN, the best at each charge that the defect held. A relaxation stops, often at its first step in the second functional, once it is predicted to gain under 4 meV more in the first or 8 meV in the second (16 after its first step), and that gain is counted. One that runs out of steps may have up to 50 meV left. The size correction (after Kumagai and Oba) uses a static permittivity of 34 to 57 by axis. Of the structures in PBEsol, 60 began from random distortions on the reported site, at charges of +2, +1, 0, −1, −2, −3 and −4, and 28 of these came to no usable end. Where PBEsol left other forms near the best there, the lowest few were relaxed in r²SCAN too. Last, eleven in PBEsol began from the best structure of a nearby charge. That stage, with its finds carried to nearby charges, lowered the first supercell's own state by 0.21 eV at 0 and 0.31 eV at −1. Since the first supercell's size can decide between close structures, four more of them, at charges of +2 and −4, were relaxed in r²SCAN in a larger one too. No clearly lower state came of that. Each of two sites of Ta had its own search through the charges. The numbers here are for the site Ta2, on which the defect costs least in r²SCAN, to within 0.05 eV, at a charge of +1.", "The levels on the other site are only for information, and are from r²SCAN's energies in the first supercell, counted from HSE06's valence-band top.", "Only the nearest neighbours are listed, so longer bonds may be left out.", "An element's sites are numbered in the order in which the structure lists them.", "Every value leaves out spin–orbit coupling, which in r²SCAN hardly changes the host's gap.", "The host was relaxed with its symmetry kept. On a coarser k-mesh that both codes took, VASP's gap with the supercell's PAW files differs from our DFT code's in HSE06 by −0.074 eV (−3.2%), and in DD-RSH-CAM by −0.147 eV (−6.4%). The conduction-band bottom is set by our DFT code's gap, so depths below it from VASP's cells would change by as much against VASP's own.", "DD-RSH-CAM's share of exact exchange comes from the electronic permittivity in r²SCAN, and wasn't made self-consistent. Fitted to the screening in the random-phase approximation on r²SCAN's bands, its inverse range is 1.43 Å⁻¹.", "The search can still miss a lower structure. In 91 settled defects of a random sample, twelve further random starting structures at each charge that they held lowered the least energy at some Fermi level by over 0.1 eV in 11, in r²SCAN's first supercell. The median of those falls was 0.4 eV (17% of the gap), and the largest 1.9 eV. Counting unstable charges too, 27 of 424 states fell by over 0.1 eV. This record's values include no such further random structures.", "At a charge of 0 and −1, the stage with random starts replaced the search's earlier state, for a gain of under 0.5 eV. That earlier state didn't go on to any larger supercell or hybrid, where it could be the lower. ", "To scale any error here, 0.1 eV is 4.4% of this crystal's gap in HSE06. The tests and other runs of ours that the methods' notes cite mostly used earlier builds of the programs."], "on r²SCAN": ["Aligned by the mean electrostatic potential, HSE06's valence-band top lies 0.42 eV below r²SCAN's, and its conduction-band bottom 0.26 eV above r²SCAN's, whose gap is 1.58 eV with the supercell's settings. Unless it is said below, a deep level stays put while those edges move, so its depth changes by that edge's shift.", "With r²SCAN, VASP also relaxed the states that are stable or nearly so in a larger supercell, of 160 atoms whose images lie 12.9 Å apart, and corrected them likewise. That changed their energies by −0.01 eV at +2, +0.01 eV at +1, +0.13 eV at 0, +0.13 eV at −1, +0.06 eV at −2, +0.08 eV at −3 and +0.14 eV at −4. The results include those changes, while the structures and the relaxation that follows a capture are the first cell's. Any other charge takes the change of the nearest one that was repeated. Counting from the valence-band top, the first cell alone gave (+2/+1) at 1.14 eV; (+1/−2) at 1.18 eV; (−2/−3) at 1.25 eV; (−3/−4) at 1.98 eV.", "The level (+1/−2) takes more than one electron at once (negative U), and there the charge 0 lies 0.14 eV higher and −1 lies 0.23 eV higher.", "At a charge of −4, it has 4 N at 1.90 to 2.15 Å, where Ta had 6 N at 1.95 to 2.26 Å (of which 2 N are now 2.60 to 2.76 Å away). At a charge of −3, with one unpaired electron and 50% of the atoms' spin on one Cu, it has 5 N at 1.95 to 2.27 Å, where Ta had 6 N at 1.95 to 2.26 Å (of which 1 N is now 2.69 Å away). At a charge of −2, with two unpaired electrons and 40% of the atoms' spin on one Cu, it has 6 N at 2.02 to 2.34 Å, where Ta had 6 N at 1.95 to 2.26 Å. At a charge of +1, with one unpaired electron and 45% of the atoms' spin on one Cu, it has 4 N at 1.82 to 2.03 Å, where Ta had 6 N at 1.95 to 2.26 Å (of which 2 N are now 2.53 to 2.76 Å away), and lies 0.6 Å off the site, and one N atom has moved 1.5 Å off its site, and two N have formed a bond of 1.26 Å. At a charge of +2, it has 5 N at 1.80 to 2.46 Å, where Ta had 6 N at 1.95 to 2.26 Å (of which 1 N is now 2.73 Å away), and lies 0.5 Å off the site, and one N atom has moved 1.6 Å off its site, and two N have formed a bond of 1.24 Å.", "By these energies the crystal can't form from N₂ at 1000 K and 1 bar (−1.03 eV for N), so the growth that needs the least of that gas is taken, whether or not it is the best.", "The atoms then move, by 1.4 amu^½ Å in mass-weighted distance, and give 0.46 eV to phonons, so the emission peaks at 0.70 eV. Of that relaxation, 0.17 eV is the correction for the cell's size, mostly for the ions' polarisation beyond it. The motion and its forces are only those within the cell. By the forces that set off that motion, the phonons' mean energy is 97 meV, and so the Huang–Rhys factor is 4.7. That makes the band 0.50 eV wide at half its height in the cold, and 0.51 eV at 300 K. The two states' parabolas cross 0.26 eV up, which is the classical barrier to capture without light. Any error in HSE06's gap passes into these energies. Stiff modes rule the phonons' mean energy, so the Huang–Rhys factor is a lower bound. This isn't the light of a transition within Cu's own d or f shells, which wasn't calculated. In our tests of an earlier version of this method in GaN, emission peaks were 0.15 to 0.9 eV too low, or 4 to 26% of its gap.", "Where Cu has a partly filled d or f shell, its levels are less sure, since r²SCAN misplaces such a shell. The spin isn't settled, since in the first supercell, with no unpaired electrons the charge of −2 lies only about 0.08 eV higher than with two. That near the conduction-band bottom, and at so high a charge, (−3/−4) may not lie in the gap at all, given the error of the correction for the cell's size.", "The level (−3/−4) lies inside r²SCAN's own conduction band, and would leave the gap if it moved with that edge to HSE06's.", "The chemical potentials rest on energies at 0 K in r²SCAN, by our DFT code, of the elements, the host and any competing phases, each relaxed within its symmetry and searched for lower magnetic states in small cells. Those phases were picked from lists of known and predicted crystals by earlier calculations and learned potentials' estimates, so one may have been missed. Unmeasured cells that seem to be only the host with a little of the guest weren't counted.", "The potentials depend on a compound of which our lists have no measured structure. If it isn't really so stable, the defect would usually cost less."], "on HSE06": ["Our DFT code then relaxed the perfect cell and ten of the defect's structures in HSE06, on the same lattice. The perfect cell's atoms moved by up to 0.01 Å, which gained 0.03 eV, and the defect's structures were given the same moves beforehand. The valence-band top and the gap of 2.27 eV are HSE06's by our DFT code for the crystal's own cell, whose atoms were relaxed likewise, but on a k-mesh and with its symmetry kept. That hardly changed the gap.", "At each structure's end our DFT code searched for a lower electronic state, with the net spin free. The atoms were held in that search, so it can miss a state that is lower only once they have moved. For the states that count it found none more than 0.03 eV lower.", "At a charge of +2 the defect was also relaxed from the structure and spin that it has in DD-RSH-CAM, which gave no clearly lower state that it holds tightly. At a charge of −2 the defect was also relaxed from the structure and spin that it has in DD-RSH-CAM, which gave no clearly lower state that it holds tightly.", "With r²SCAN, VASP also relaxed the states that are stable or nearly so in a larger supercell, of 160 atoms whose images lie 12.9 Å apart, and corrected them likewise. That changed their energies by −0.01 eV at +2, +0.01 eV at +1, +0.13 eV at 0, +0.13 eV at −1, +0.06 eV at −2, +0.08 eV at −3 and +0.14 eV at −4. HSE06 wasn't run in that cell, and its energies at those charges are given the same changes. Any other charge takes the change of the nearest one that was repeated.", "As the Fermi level rises through the gap, the defect's charge goes from +2 to +1, then −3, then −4. (+2/+1) lies 0.87 eV above the valence-band top and 1.40 eV below the conduction-band bottom. (+1/−3) lies 1.36 eV above the valence-band top and 0.91 eV below the conduction-band bottom. It takes more than one electron at once (negative U), and there the charge 0 lies 0.20 eV higher, −1 lies 0.26 eV higher and −2 lies 0.36 eV higher. (−3/−4) lies 2.24 eV above the valence-band top and 0.03 eV below the conduction-band bottom.", "At a charge of −4, it has 4 N at 1.93 to 2.20 Å, where Ta had 6 N at 1.95 to 2.25 Å (of which 2 N are now 2.64 to 2.74 Å away). At a charge of −3, with one unpaired electron and 58% of the atoms' spin on one Cu, it has 5 N at 1.96 to 2.26 Å, where Ta had 6 N at 1.95 to 2.25 Å (of which 1 N is now 2.69 Å away). At a charge of +1, with one unpaired electron and 55% of the atoms' spin on one Cu, it has 4 N at 1.85 to 2.02 Å, where Ta had 6 N at 1.95 to 2.25 Å (of which 2 N are now 2.51 to 2.76 Å away), and lies 0.5 Å off the site, and one N atom has moved 1.5 Å off its site, and two N have formed a bond of 1.23 Å. At a charge of +2, it has 4 N at 1.81 to 1.92 Å, where Ta had 6 N at 1.95 to 2.25 Å (of which 2 N are now 2.47 to 2.71 Å away), and lies 0.5 Å off the site, and one N atom has moved 1.6 Å off its site, and two N have formed a bond of 1.21 Å.", "The defect's own relaxation in HSE06 gained 0.03 eV at +2, 0.06 eV at +1, 0.08 eV at 0, 0.05 eV at −1, 0.02 eV at −2, 0.02 eV at −3 and 0.05 eV at −4.", "The following capture's numbers are only for information, and aren't settled, since one of its two states isn't counted as stable. At a charge of −2 the defect can capture an electron from the conduction-band bottom, which frees 1.26 eV. The atoms then move, by 2.4 amu^½ Å in mass-weighted distance, and give 0.62 eV to phonons, so the emission peaks at 0.65 eV. Of that relaxation, 0.19 eV is the correction for the cell's size, mostly for the ions' polarisation beyond it. The motion and its forces are only those within the cell. By the forces that set off that motion, the phonons' mean energy is 58 meV, and so the Huang–Rhys factor is 11. That makes the band 0.45 eV wide at half its height in the cold, and 0.50 eV at 300 K. The two states' parabolas cross 0.17 eV up, which is the classical barrier to capture without light. Any error in HSE06's gap passes into these energies. This capture is at the level (−2/−3), 1.01 eV above the valence-band top and 1.26 eV below the conduction-band bottom. That isn't among the levels above, since the state at a charge of −2 misses being stable by 0.36 eV where it comes nearest. In that state, with two unpaired electrons and 59% of the atoms' spin on one Cu and one N, it has 6 N at 2.03 to 2.34 Å, where Ta had 6 N at 1.95 to 2.25 Å.", "Where Cu has a partly filled d or f shell, its levels are less sure, since its starting structures and spins come from semilocal functionals, and a hybrid too can misplace such a shell. That near the conduction-band bottom, and at so high a charge, (−3/−4) may not lie in the gap at all, given the error of the correction for the cell's size."], "on DD-RSH-CAM": ["Our DFT code then relaxed the perfect cell and ten of the defect's structures in DD-RSH-CAM, on the same lattice. The perfect cell's atoms moved by up to 0.01 Å, which gained 0.04 eV, and the defect's structures were given the same moves beforehand. The valence-band top and the gap of 2.31 eV are DD-RSH-CAM's by our DFT code for the crystal's own cell, whose atoms were relaxed likewise, but on a k-mesh and with its symmetry kept. That widened the gap by 0.01 eV. DD-RSH-CAM's share of exact exchange falls from 100% at short range to 11% at long range, which is the inverse of the crystal's electronic permittivity, and is half way between at 0.3 Å. Where a band edge is made of d levels whose shell isn't full, DD-RSH-CAM's gap can be far too wide: by 1 to 3 eV in the monoxides from MnO to NiO (Liu et al., 2020, J. Phys.: Condens. Matter 32, 015502). In our tests it is 0.7 eV too wide in TiO₂, whose shell is empty, and in LiCoO₂, whose cobalt has no moment, it is 6.5 eV where HSE06 gives 4.2.", "At each structure's end our DFT code searched for a lower electronic state, with the net spin free. The atoms were held in that search, so it can miss a state that is lower only once they have moved. At a charge of +2 the state that counts is that search's, with opposed moments and no net spin, and lies 0.32 eV below the state with no net spin from which the search began, which is part of its gain on relaxing.", "At a charge of +2 the defect was also relaxed from the structure and spin that it has in HSE06, which gave no clearly lower state that it holds tightly. At a charge of −2 the defect was also relaxed from the structure and spin that it has in HSE06, which gave no clearly lower state that it holds tightly.", "With r²SCAN, VASP also relaxed the states that are stable or nearly so in a larger supercell, of 160 atoms whose images lie 12.9 Å apart, and corrected them likewise. That changed their energies by −0.01 eV at +2, +0.01 eV at +1, +0.13 eV at 0, +0.13 eV at −1, +0.06 eV at −2, +0.08 eV at −3 and +0.14 eV at −4. DD-RSH-CAM wasn't run in that cell, and its energies at those charges are given the same changes. Any other charge takes the change of the nearest one that was repeated.", "As the Fermi level rises through the gap, the defect's charge goes from +2 to +1, then −3. (+2/+1) lies 0.58 eV above the valence-band top and 1.73 eV below the conduction-band bottom. (+1/−3) lies 1.39 eV above the valence-band top and 0.92 eV below the conduction-band bottom. It takes more than one electron at once (negative U), and there the charge 0 lies 0.10 eV higher, −1 lies 0.24 eV higher and −2 lies 0.40 eV higher.", "That puts (+2/+1) 1.11 eV, (+1/−2) 1.07 eV, (−2/−3) 1.00 eV and (−3/−4) 0.23 eV below HSE06's conduction-band bottom.", "At a charge of −3, with one unpaired electron and 78% of the atoms' spin on one Cu, it has 5 N at 1.98 to 2.26 Å, where Ta had 6 N at 1.94 to 2.25 Å (of which 1 N is now 2.61 Å away). At a charge of +1, with one unpaired electron and 73% of the atoms' spin on one Cu, it has 5 N at 1.89 to 2.44 Å, where Ta had 6 N at 1.94 to 2.25 Å (of which 1 N is now 2.78 Å away), and lies 0.5 Å off the site, and one N atom has moved 1.6 Å off its site, and two N have formed a bond of 1.22 Å.", "The defect's own relaxation in DD-RSH-CAM gained 0.36 eV at +2, 0.12 eV at +1, 0.12 eV at 0, 0.09 eV at −1, 0.18 eV at −2, 0.05 eV at −3 and 0.10 eV at −4.", "The following capture's numbers are only for information, and aren't settled, since one of its two states isn't counted as stable. At a charge of −2 the defect can capture an electron from the conduction-band bottom, which frees 1.32 eV. The atoms then move, by 2.8 amu^½ Å in mass-weighted distance, and give 0.81 eV to phonons, so the emission peaks at 0.51 eV. Of that relaxation, 0.21 eV is the correction for the cell's size, mostly for the ions' polarisation beyond it. The motion and its forces are only those within the cell. By the forces that set off that motion, the phonons' mean energy is 55 meV, and so the Huang–Rhys factor is 15. That makes the band 0.50 eV wide at half its height in the cold, and 0.56 eV at 300 K. The two states' parabolas cross 0.08 eV up, which is the classical barrier to capture without light. Any error in DD-RSH-CAM's gap passes into these energies. This capture is at the level (−2/−3), 0.99 eV above the valence-band top and 1.32 eV below the conduction-band bottom. That isn't among the levels above, since the state at a charge of −2 misses being stable by 0.40 eV where it comes nearest. In that state, with two unpaired electrons and 72% of the atoms' spin on one Cu and one N, it has 6 N at 2.03 to 2.37 Å, where Ta had 6 N at 1.94 to 2.25 Å.", "Where Cu has a partly filled d or f shell, its levels are less sure, since its starting structures and spins come from semilocal functionals, and a hybrid too can misplace such a shell."]}, "run_times": ["HSE06 single point, with a search for lower states, in our DFT code, 2 runs (80 atoms): 618 to 1,376 s each on 8 vCPUs (AMD EPYC).", "HSE06 relaxation, with a search for lower states, in our DFT code, 11 runs (80 atoms): 414 to 4,458 s each on 8 vCPUs (AMD EPYC, Intel Xeon).", "HSE06 band edges of the host in our DFT code (16 atoms): 33 s on 16 vCPUs (AMD EPYC).", "HSE06 relaxation of the host's own cell in our DFT code (16 atoms): 104 s on 8 vCPUs (AMD EPYC).", "HSE06 band edges of the host in our DFT code (16 atoms): 78 s on 8 vCPUs (AMD EPYC).", "DD-RSH-CAM single point, with a search for lower states, in our DFT code, 2 runs (80 atoms): 937 to 5,654 s each on 8 vCPUs (AMD EPYC, Intel Xeon).", "DD-RSH-CAM relaxation, with a search for lower states, in our DFT code, 11 runs (80 atoms): 778 to 11,489 s each on 8 vCPUs (AMD EPYC, Intel Xeon).", "DD-RSH-CAM band edges of the host in our DFT code (16 atoms): 43 s on 16 vCPUs (AMD EPYC).", "DD-RSH-CAM relaxation of the host's own cell in our DFT code (16 atoms): 138 s on 8 vCPUs (AMD EPYC).", "DD-RSH-CAM band edges of the host in our DFT code (16 atoms): 245 s on 8 vCPUs (Intel Xeon).", "HSE06 single point of a reference in our DFT code, 2 runs (1 atoms): 15 to 34 s each on 8 vCPUs (AMD EPYC).", "r²SCAN single point, with a search for lower states, in our DFT code, 6 runs (80 atoms): 58 to 462 s each on 8 vCPUs (AMD EPYC, Intel Xeon).", "r²SCAN single point of a reference in our DFT code, 2 runs (1 atoms): 4 to 5 s each on 8 vCPUs (AMD EPYC).", "G₀W₀ of the host in our DFT code (16 atoms): 69 s on 16 vCPUs (Intel Xeon).", "G₀W₀ of a doped supercell in our DFT code, 2 runs (80 atoms): 205 to 251 s each on 16 vCPUs (Intel Xeon)."]}